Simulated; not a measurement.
{"formula": "ScTi3Cu2", "space_group": "P4mm", "property": "altermagnetism and spin splitting", "method": {"name": "r²SCAN", "program": "dft", "known_error": "Its classing of a given order agreed with a second analysis for all 137 antiferromagnets in our tests, so it is as sure as the calculated order and structure."}, "notes": ["The remaining notes are on the crystal's structure and ground state.", "r²SCAN can give a metal moments that are too large, or that the real one lacks, and can choose the wrong order."], "caution": "The crystal's structure or ground state is in some doubt; see the notes after the results.", "structure": {"cell": {"a": 2.982, "c": 10.94}, "sites": [["Sc", "1a", 0, 0, 0], ["Ti", "1a", 0, 0, 0.3201], ["Ti", "1b", 0.5, 0.5, 0.4868], ["Ti", "1b", 0.5, 0.5, 0.7914], ["Cu", "1a", 0, 0, 0.6375], ["Cu", "1b", 0.5, 0.5, 0.1752]], "relaxed_in": "r²SCAN", "starting_structure": "a calculated one from the Open Quantum Materials Database"}, "values": {"is_altermagnet": false, "largest_spin_moment_within_a_sphere_μB": 0.53}, "ground_state": {"method": "r²SCAN", "program": "dft", "energy_above_hull_meV_per_atom": 77, "magnetic_order": "antiferromagnetic", "kind_of_order_is_decided_in_this_method": false}, "notes_on_the_results": {"notes": ["In the calculated order, spins are parallel out to 10.75 Å, and opposed in all of the Ti3–Ti3 pairs at 10.94 Å and in all at 11.34 Å. An element's sites are numbered as they come in the structure. The real crystal's pattern can be another.", "It isn't an altermagnet, since a translation takes one spin's atoms to the other's, which makes the two spins' bands the same at every k-point. None of the orders that were searched is one.", "The remaining notes are on the crystal's structure and ground state.", "The magnetic order is undecided, since the lowest states are too close to rank with confidence."]}}